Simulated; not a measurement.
{"formula": "PdPt2B2", "space_group": "Cc", "property": "relaxed structure and formation energy", "method": {"name": "r²SCAN", "program": "our DFT code", "known_error": "On alloys and other crystals with few anions or none in our tests, it missed measured formation enthalpies by 0.05 eV per atom and volumes by 1.5% on average. Its competing phases and elements may have used any of our builds. Put on one zero, their energies agreed within 0.13 meV per atom in nine of ten, but about one magnetic run in fifty ended in another state."}, "notes": ["The values with spin–orbit coupling rest on a further run, with no atom moved. All the others leave it out. In our tests on six compounds, our DFT code and VASP differed by 0.01 eV per atom on average in the coupling's effect on the formation energy.", "The hull is built from a list of measured and predicted phases of these elements, in the same method. Most of those were relaxed by a learned potential and then loosely by DFT, which in a few left the potential's cell as it was.", "In our tests the cohesive energies of 22 transition metals missed by 0.4 eV per atom on average, and a compound carries its elements' errors in proportion.", "The states at the Fermi level are averaged over about 0.1 eV.", "A label such as Pt1 counts that element's sites, in the structure's order.", "The formation energy is relative to fcc Pd (ferromagnetic in r²SCAN, unlike the real metal; the moments lower that metal by about 10 meV per Pd atom), fcc Pt and α-rhombohedral B.", "Our list of phases has no other structure of this formula, so none was compared."], "values": {"formation_energy_eV_per_atom": -0.234, "energy_above_hull_meV_per_atom": 42, "cohesive_energy_eV_per_atom": 5.8, "band_gap_eV": 0.0, "states_at_fermi_level_per_eV_per_atom": 0.14, "unenhanced_sommerfeld_coefficient_mJ_per_K2_per_mol_of_atoms": 0.32, "density_g_per_cm3": 14.09, "volume_Å3_per_atom": 12.22, "magnetic_order": "none", "formation_energy_with_spin_orbit_eV_per_atom": -0.212, "band_gap_with_spin_orbit_eV": 0.0, "states_at_fermi_level_with_spin_orbit_per_eV_per_atom": 0.14, "dimensions_of_bonding": 3, "is_polar": true, "nearest_neighbours_Å": {"Pt–B": 2.13, "Pd–B": 2.18}, "neighbours": {"Pd": "4 B (2 at 2.18, 1 at 2.25 and 1 at 2.29 Å), 4 Pt (2 at 2.81, 1 at 2.84 and 1 at 2.88 Å) and 2 Pd at 2.83 Å", "Pt1": "4 B (2 at 2.13, 1 at 2.20 and 1 at 2.28 Å), 4 Pt (2 at 2.80, 1 at 2.86 and 1 at 2.89 Å) and 2 Pd at 2.84 and 2.88 Å", "Pt2": "4 B (2 at 2.15, 1 at 2.20 and 1 at 2.24 Å), 2 Pd at 2.81 Å and 4 Pt (1 at 2.86, 2 at 2.87 and 1 at 2.89 Å)", "B1": "4 Pt at 2.13 to 2.24 Å, 2 Pd at 2.18 and 2.29 Å and 1 B at 2.43 Å", "B2": "4 Pt at 2.13 to 2.28 Å, 2 Pd at 2.18 and 2.25 Å and 1 B at 2.43 Å"}, "lowest_mixture_of_other_formulas": [{"formula": "PdPt3B2", "space_group": "Pm", "share_of_atoms": 0.6, "formation_energy_eV_per_atom": -0.302, "structure_is_from": "OQMD"}, {"formula": "PdPtB", "space_group": "Pmn2_1", "share_of_atoms": 0.3, "formation_energy_eV_per_atom": -0.314, "structure_is_from": "Alexandria"}, {"formula": "B", "share_of_atoms": 0.1}], "energy_above_that_mixture_meV_per_atom": 42}, "structure": {"cell": {"a": 8.961, "b": 5.848, "c": 5.322, "beta": 118.82}, "sites": [["Pd", "4a", 0, 0.0831, 0], ["Pt", "4a", 0.1646, 0.4255, 0.8307], ["Pt", "4a", 0.323, 0.0914, 0.6425], ["B", "4a", 0.0669, 0.2596, 0.4251], ["B", "4a", 0.2598, 0.2453, 0.2254]], "relaxed_in": "r²SCAN", "before_relaxation": {"source": "a calculated one from the Alexandria database", "space_group": "Cc", "cell": {"a": 9.039, "b": 5.875, "c": 5.367, "beta": 118.91}, "sites": [["Pd", "4a", 0, 0.0836, 0], ["Pt", "4a", 0.1639, 0.4263, 0.8293], ["Pt", "4a", 0.3223, 0.0915, 0.6408], ["B", "4a", 0.0658, 0.2594, 0.4241], ["B", "4a", 0.2598, 0.2457, 0.2243]]}}, "notes_on_the_results": {"notes": ["DFT reaches this structure both by itself and after a learned potential has taken the relaxation's first steps. No distortion of lower symmetry was looked for, except any that an order of spins or orbitals brings, so the crystal may be unstable against one.", "No lower state came from starting with parallel spins.", "Its electrons could fill whole bands, but these overlap the next by at least 1.71 eV."]}, "run_times": {"relaxation_and_ground_state": ["The learned potential PET-MAD, first guess at the structure, which DFT may not use (10 atoms): 12 s on 4 vCPUs (AMD EPYC).", "Our DFT code, r²SCAN single point, 3 runs (10 atoms): from 14 s (252 k-points, light settings) to 17 s (75 k-points, spin-polarised) on 4 vCPUs (AMD EPYC), summing to 47 s.", "Our DFT code, r²SCAN single point, 3 runs (10 atoms): from 8 s to 14 s (both of those: 252 k-points, spin-polarised, light settings) on 16 vCPUs (AMD EPYC), summing to 34 s.", "Our DFT code, r²SCAN relaxation, 3 runs (10 atoms): from 9 s (5×5×5 k-mesh, 4 steps) to 29 s (810 k-points, 5 steps) on 16 vCPUs (AMD EPYC), summing to 63 s.", "Our DFT code, r²SCAN single point with band energies (10 atoms, 392 k-points, bands at 496 k-points): 27 s on 16 vCPUs (AMD EPYC).", "Our DFT code, r²SCAN single point with density of states (10 atoms, 150 k-points, 1,200-point k-mesh for the density of states): 17 s on 16 vCPUs (AMD EPYC).", "Our DFT code, r²SCAN+SOC single point with density of states (10 atoms, 150 k-points, 1,200-point k-mesh for the density of states): 53 s on 16 vCPUs (AMD EPYC).", "Together these used 56 vCPU-minutes."]}}